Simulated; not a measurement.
{"material": "amorphous Si₇₄B₁₈Li₈ oxide", "family": "silicate glasses and oxynitrides", "design": {"base": "Si", "second": "Li", "second_percent": 8, "third": "B", "third_percent": 18, "fourth": null, "fourth_percent": 0, "nitrogen": 0}, "nominal_atomic_percent": {"B": 6.45, "Li": 2.87, "O": 64.16, "Si": 26.52}, "method": "One cell of this glass, which learned potentials quenched from the melt and DFT then relaxed. One cell's values scatter about the glass's. Springs kept the hot anions from pairing. So fast a quench leaves more disorder than a real glass has, and the composition may really crystallise or unmix. VASP then calculated the cells in r²SCAN+rVV10 at one k-point, without spin. A cell counts as relaxed if no force is over 0.15 eV/Å. A learned potential proposes how the ions follow a strain or a field, and directions in which it slides are pinned. That can leave one cell's modulus a fifth too high. The moduli are Voigt's averages, an upper bound. Neighbours are counted within 1.32 times the cation's usual distance to its three nearest anions, and their means are over the cations. The mean bond length averages each kind of bond's median. The formation energy is from the elements' crystals and molecules, whose runs had their own cutoff and k-meshes, with no correction. The electrons' responses are plain r²SCAN's. The spectrum is of independent electrons on a finer mesh, with the empty bands raised by HSE06's shift. Tauc's line is fitted where α is 30,000 to 200,000 per cm, and no gap is given where it ends well below the cells' lowest transitions. The index is at 633 nm, from ε∞ in a finite field, with that spectrum's dispersion.", "check_against_measurements": {"summary": "Against measurements on dense films and bulk glasses of oxides and oxynitrides, this method's mean error, and its root-mean-square error in a change, were: density 1% low and 5% (45 cases); Young's modulus 18% low and 21% (29 cases); index 1% high and 3% (34 cases); dielectric constant κ 3% low and 37% (76 cases); Tauc gap 13% low and 23% (31 cases, and 1 with no value). Over amorphous materials of all sorts, they were 1% high and 2% for 50 bond lengths, and 1% high and 13% for 53 coordination numbers. No formation energy or thermal conductivity was compared.", "properties": {"density": {"bar": "met", "least_change_taken_as_resolved": "12%"}, "Young's modulus": {"bar": "missed, with an error in a change of 21% (23% among films), against a bar of 11% and 64% for predicting no change", "least_change_taken_as_resolved": "26%"}, "refractive index": {"bar": "missed, with an error in a change of 4.1% among films, against a bar of 3.5% and 19% for predicting no change", "least_change_taken_as_resolved": "7%"}, "dielectric constant κ": {"bar": "missed, with an error in a change of 37% (45% among films), against a bar of 15% and 90% for predicting no change", "least_change_taken_as_resolved": "45%"}, "Tauc gap": {"bar": "missed, with an error in a change of 23%, against a bar of 9% and 39% for predicting no change", "least_change_taken_as_resolved": "26%"}, "mean bond length": {"bar": "missed, with an error in a change of 2.7% among films, against a bar of 2% and 22% for predicting no change", "least_change_taken_as_resolved": "4%"}, "mean coordination number": {"bar": "missed, with an error in a change of 13% (15% among films), against a bar of 10% and 69% for predicting no change", "least_change_taken_as_resolved": "17%"}}}, "atoms_in_the_cell": {"B": 6, "Li": 2, "O": 64, "Si": 27}, "density_g_per_cm3": 2.197, "youngs_modulus_gpa": 58.694, "mean_coordination": 3.8, "mean_bond_length_angstrom": 1.607, "formation_energy_ev_per_atom": -2.877, "bulk_modulus_gpa": 35.085, "shear_modulus_gpa": 24.032, "failures": [], "structure_from_the_learned_potential": {"cubic_cell_side_angstrom": 11.217, "positions_angstrom": {"B": [[6.033, 7.561, 5.235], [7.279, 8.318, 0.405], [5.719, 0.293, 3.744], [0.384, 0.652, 8.278], [11.203, 8.462, 3.87], [10.708, 0.168, 0.924]], "Li": [[6.076, 7.498, 9.865], [5.153, 9.84, 1.255]], "O": [[5.562, 5.535, 10.503], [1.658, 8.344, 8.797], [5.586, 10.757, 2.702], [3.956, 6.013, 3.488], [7.989, 1.295, 9.682], [5.697, 0.941, 11.071], [8.297, 4.752, 6.839], [7.737, 10.969, 0.706], [7.934, 8.603, 1.593], [3.136, 0.985, 0.098], [6.397, 11.117, 4.937], [5.298, 1.63, 3.849], [2.183, 2.036, 5.126], [7.405, 2.913, 5.028], [0.59, 3.266, 3.48], [1.063, 1.577, 7.507], [0.803, 0.007, 0.618], [6.744, 8.496, 4.563], [1.379, 6.264, 10.333], [8.439, 9.821, 6.025], [7.714, 4.285, 9.884], [10.57, 9.213, 7.531], [11.217, 7.197, 3.376], [6.854, 6.27, 8.354], [9.371, 2.606, 2.809], [0.956, 10.739, 8.809], [0.744, 9.401, 3.208], [4.416, 1.588, 8.989], [10.094, 6.987, 1.002], [9.633, 3.994, 0.487], [9.798, 5.919, 9.867], [8.882, 7.36, 6.839], [9.893, 3.468, 5.24], [6.67, 6.46, 5.74], [2.783, 5.912, 8.021], [7.667, 2.346, 0.843], [9.943, 5.08, 3.047], [10.278, 0.774, 8.556], [6.006, 8.533, 0.145], [0.497, 6.322, 7.625], [1.219, 4.133, 6.381], [4.682, 7.626, 5.454], [5.554, 3.92, 8.369], [3.359, 5.619, 0.614], [2.041, 1.272, 2.565], [2.883, 10.147, 1.748], [9.918, 3.242, 9.233], [10.526, 8.698, 5.017], [5.426, 2.108, 6.513], [10.041, 10.326, 1.44], [3.113, 3.563, 3.059], [10.6, 8.534, 10.032], [2.26, 6.435, 5.46], [1.974, 7.815, 1.239], [5.299, 4.503, 1.889], [8.103, 7.734, 10.616], [3.217, 3.11, 7.357], [8.547, 2.212, 7.246], [8.398, 10.335, 3.434], [0.903, 5.473, 1.579], [10.133, 1.388, 0.641], [4.349, 3.28, 10.986], [5.154, 4.037, 4.624], [2.974, 8.339, 3.678]], "Si": [[1.878, 2.652, 6.599], [4.683, 2.666, 7.816], [7.468, 9.947, 4.717], [9.305, 4.411, 10.165], [9.146, 1.896, 8.705], [4.374, 1.712, 10.602], [8.525, 3.332, 6.091], [3.452, 7.094, 4.561], [9.214, 2.595, 1.217], [4.411, 4.49, 3.269], [9.687, 7.34, 10.688], [8.479, 10.093, 1.847], [0.295, 9.238, 8.835], [2.234, 0.346, 1.266], [7.724, 6.247, 6.924], [7.289, 1.07, 11.143], [10.266, 3.626, 3.682], [10.794, 6.173, 2.217], [1.717, 5.624, 6.75], [9.605, 8.742, 6.344], [4.666, 4.72, 0.409], [5.82, 2.601, 5.018], [2.009, 2.52, 3.576], [6.416, 4.947, 9.234], [1.923, 6.309, 0.647], [2.109, 8.899, 2.447], [1.587, 6.733, 8.812]]}}, "structure_relaxed_by_dft": {"cubic_cell_side_angstrom": 11.204, "positions_angstrom": {"B": [[6.026, 7.562, 5.226], [7.256, 8.293, 0.442], [5.723, 0.298, 3.74], [0.392, 0.651, 8.27], [11.186, 8.446, 3.875], [10.686, 0.17, 0.908]], "Li": [[6.152, 7.549, 9.811], [5.1, 9.776, 1.295]], "O": [[5.561, 5.541, 10.487], [1.656, 8.322, 8.8], [5.598, 10.722, 2.713], [3.935, 6.008, 3.468], [7.98, 1.296, 9.684], [5.685, 0.95, 11.06], [8.302, 4.749, 6.816], [7.719, 10.947, 0.709], [7.928, 8.588, 1.62], [3.12, 0.992, 0.073], [6.413, 11.141, 4.945], [5.301, 1.638, 3.821], [2.197, 2.031, 5.107], [7.402, 2.925, 5.008], [0.604, 3.266, 3.468], [1.067, 1.566, 7.486], [0.796, 0.007, 0.594], [6.74, 8.514, 4.58], [1.352, 6.232, 10.319], [8.446, 9.829, 6.041], [7.705, 4.277, 9.865], [10.568, 9.203, 7.548], [11.199, 7.173, 3.393], [6.859, 6.273, 8.338], [9.382, 2.573, 2.807], [0.963, 10.731, 8.829], [0.717, 9.382, 3.176], [4.424, 1.594, 8.964], [10.066, 6.968, 1.024], [9.619, 3.994, 0.491], [9.79, 5.92, 9.857], [8.877, 7.361, 6.839], [9.902, 3.416, 5.248], [6.666, 6.459, 5.727], [2.77, 5.89, 8.005], [7.652, 2.344, 0.86], [9.917, 5.058, 3.07], [10.268, 0.772, 8.54], [5.981, 8.492, 0.183], [0.48, 6.315, 7.608], [1.207, 4.121, 6.362], [4.67, 7.622, 5.425], [5.551, 3.929, 8.343], [3.346, 5.609, 0.606], [2.036, 1.257, 2.55], [2.872, 10.127, 1.72], [9.911, 3.237, 9.221], [10.531, 8.692, 5.031], [5.417, 2.112, 6.488], [10.021, 10.322, 1.442], [3.124, 3.548, 3.031], [10.594, 8.531, 10.055], [2.246, 6.432, 5.448], [1.949, 7.797, 1.223], [5.308, 4.51, 1.878], [8.09, 7.731, 10.623], [3.209, 3.119, 7.342], [8.515, 2.207, 7.248], [8.405, 10.332, 3.449], [0.89, 5.452, 1.59], [10.115, 1.39, 0.615], [4.345, 3.285, 10.962], [5.142, 4.045, 4.616], [2.944, 8.327, 3.661]], "Si": [[1.875, 2.642, 6.581], [4.679, 2.675, 7.791], [7.473, 9.957, 4.734], [9.297, 4.41, 10.152], [9.134, 1.89, 8.699], [4.367, 1.717, 10.577], [8.522, 3.319, 6.084], [3.435, 7.086, 4.544], [9.206, 2.592, 1.217], [4.41, 4.491, 3.252], [9.674, 7.332, 10.694], [8.461, 10.084, 1.861], [0.304, 9.229, 8.854], [2.226, 0.343, 1.242], [7.725, 6.242, 6.906], [7.275, 1.069, 11.142], [10.263, 3.599, 3.689], [10.768, 6.15, 2.235], [1.701, 5.612, 6.732], [9.609, 8.742, 6.355], [4.663, 4.727, 0.401], [5.819, 2.61, 4.996], [2.017, 2.511, 3.555], [6.41, 4.953, 9.218], [1.903, 6.283, 0.644], [2.089, 8.885, 2.425], [1.574, 6.708, 8.801]]}}, "run_times": ["melt and quench on the learned potential PET-MAD-S 1.6 (with VASP's single points, to correct its pressure), 6 runs (99 to 103 atoms): 2,869 to 4,139 s each on 4 vCPUs (Intel Xeon).", "r²SCAN+rVV10 relaxation in VASP, 6 runs (99 to 103 atoms): 349 to 1,216 s each on 16 vCPUs (AMD EPYC).", "r²SCAN response to a field in VASP, 4 runs (99 to 103 atoms): 1,344 to 2,287 s each on 16 vCPUs (AMD EPYC).", "r²SCAN response to a field in VASP (again, by damped steps, as the Born charges had missed their sum rule), 3 runs (99 to 103 atoms): 1,664 to 2,159 s each on 16 vCPUs (AMD EPYC).", "r²SCAN+rVV10 force constants in VASP, 4 runs (99 to 103 atoms): 371 to 907 s each on 16 vCPUs (AMD EPYC, Intel Xeon).", "r²SCAN+rVV10 elastic constants in VASP, 6 runs (99 to 103 atoms): 928 to 1,420 s each on 16 vCPUs (AMD EPYC, Intel Xeon).", "HSE06 levels in VASP, 4 runs (99 to 103 atoms): 127 to 181 s each on 16 vCPUs (AMD EPYC).", "r²SCAN optical spectrum in VASP, 4 runs (99 to 103 atoms): 285 to 913 s each on 16 vCPUs (AMD EPYC, Intel Xeon)."]}